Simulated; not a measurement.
{"formula": "Nb6W5Mn", "space_group": "Immm", "property": "electric field gradients and quadrupole couplings", "method": {"name": "r²SCAN", "program": "dft", "known_error": "In our tests on 74 crystals, none a known magnet or with a U, 83 quadrupole couplings lay typically 10% from the measured ones, but small ones can be far off, and in four salts with nearly degenerate d orbitals Fe's Mössbauer splittings were mostly 1.6 to 3 times too large."}, "notes": ["The gradients are for atoms at rest. Vzz is the tensor's principal value of largest size. A coupling is the size of eQVzz/h, for the isotope's tabulated quadrupole moment Q (Stone, IAEA, INDC(NDS)-0833, 2021). A site's number counts its element's sites in the structure's order.", "Spin–orbit coupling is left out, which can move the gradients at and beside W. In our tests it moved some heavy elements' by next to nothing, and Bi's in Bi₂Se₃ by over half.", "We haven't compared a gradient at W1 and W3 with measurement, so the known error doesn't cover it.", "The gradients are those of the magnetic state, whose order, uneven filling of the orbitals or slight distortion can give a site a gradient or an asymmetry that the structure's symmetry forbids. Where it makes a site's atoms differ, the largest is given. An NQR line leaves out the hyperfine field of that order, which would split it.", "The remaining notes are on the crystal's structure and ground state.", "r²SCAN can give a metal moments that are too large, or that the real one lacks, and can choose the wrong order."], "caution": "Some of these results are doubtful; see the notes after them.", "structure": {"cell": {"a": 4.548, "b": 6.428, "c": 13.681}, "sites": [["Nb", "4g", 0, 0.2478, 0], ["Nb", "8l", 0, 0.2511, 0.3327], ["W", "2b", 0, 0.5, 0.5], ["W", "4i", 0, 0, 0.1669], ["W", "4j", 0.5, 0, 0.3358], ["Mn", "2c", 0.5, 0.5, 0]], "relaxed_in": "r²SCAN", "starting_structure": "a guess, made by putting other elements into a known structure and scaling its cell"}, "values": {"sites": {"Nb1": {"Vzz_1e21_V_per_m2": 2.08, "asymmetry": 0.75, "Vzz_axis": "along a", "isotope": "93Nb", "quadrupole_coupling_size_MHz": 16.1, "highest_NQR_line_MHz": 2.56}, "Nb2": {"Vzz_1e21_V_per_m2": 1.93, "asymmetry": 0.44, "Vzz_axis": "along its bonds to Mn and W", "isotope": "93Nb", "quadrupole_coupling_size_MHz": 15.0, "highest_NQR_line_MHz": 2.46}, "W1": {"Vzz_1e21_V_per_m2": 12.0, "asymmetry": 0.33}, "W2": {"Vzz_1e21_V_per_m2": null}, "W3": {"Vzz_1e21_V_per_m2": -7.35, "asymmetry": 0.04}, "Mn": {"Vzz_1e21_V_per_m2": null}}}, "ground_state": {"method": "r²SCAN", "program": "dft", "energy_above_hull_meV_per_atom": 50, "magnetic_order": "antiferromagnetic"}, "notes_on_the_results": {"notes": ["In 10²¹ V/m², Vzz comes out as −1.59 (asymmetry 0.34) at W2 and −0.36 (asymmetry 0.36) at Mn. That isn't given as a value, since it changes much with the k-points.", "At Nb1, a coarser mesh of k-points changes the gradient by 7%.", "At Nb2, a coarser mesh of k-points changes the gradient by 11%.", "By Löwdin's projections, Nb1's d orbitals hold 4.37 electrons, and dxy + dx²−y² − (dxz + dyz)/2 − dz² is +0.05, with z along the axis of Vzz; Nb2's d orbitals hold 4.36 electrons, and dxy + dx²−y² − (dxz + dyz)/2 − dz² is +0.06, with z along the axis of Vzz. These counts move charge from anions to cations, so they compare only between sites with like neighbours, and to about 0.03 electron. A positive imbalance makes Vzz more positive, but uneven p orbitals, which aren't counted, often outweigh it.", "At W1 and W3, a coarser mesh of k-points may change the gradient by up to a quarter, or by 0.04 × 10²¹ V/m² where it is small."]}, "run_times": {"this_property": ["r²SCAN single point with electric field gradients, 2 runs (24 atoms, spin-polarised): 63 s (216 k-points) and 2.5 min (480 k-points) on 16 vCPUs (AMD EPYC).", "r²SCAN single point (24 atoms, 216 k-points, spin-polarised): 78 s on 16 vCPUs (AMD EPYC).", "Together these used 78 vCPU-minutes."]}}